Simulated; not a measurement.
{"formula": "Pd6S", "space_group": "P-31c", "property": "Bader charges", "method": {"name": "r²SCAN, with Bader's analysis of the density", "program": "our DFT code", "known_error": "In our tests on over 100 crystals, our DFT code's and VASP's mean charges of an element differed by 0.01 e in the median, and by about 0.3 e at most, in perchlorates, where our DFT code's match a calculation with all the electrons."}, "notes": ["A Bader charge is not an oxidation state: in a salt it's usually smaller, and in an alloy it also counts how the atoms share the space.", "Our own script averages the atoms' charges, and gives any maximum of the density on a bond between two like atoms of a non-metal or metalloid to those atoms.", "Electrons between the atoms, as in an electride, count as an atom's unless the density has a maximum there."], "structure": {"cell": {"a": 5.083, "c": 9.59}, "sites": [["Pd", "12i", 0.0308, 0.3374, 0.6163], ["S", "2c", "1/3", "2/3", 0.25]], "relaxed_in": "r²SCAN", "starting_structure": "a calculated one, made by putting other elements into a structure from the Materials Project or the Crystallography Open Database and relaxing it with the learned potential PET-OMat"}, "values": {"mean_charges_e": {"Pd": 0.03, "S": -0.16}, "mean_basin_volumes_Å3": {"Pd": 15.9, "S": 11.9}}, "ground_state": {"method": "r²SCAN", "program": "our DFT code", "energy_above_hull_meV_per_atom": 4, "magnetic_order": "none"}, "run_times": {"this_property": ["Our DFT code, r²SCAN single point with Bader charges (14 atoms, 600 k-points): 13 s on 16 vCPUs (AMD EPYC)."]}}